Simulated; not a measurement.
{"formula": "Li3BaTcN3", "space_group": "R-3", "property": "refractive index and optical absorption", "method": {"name": "r²SCAN by independent particles, moved to HSE06's gap, without excitons, local fields, phonons or spin–orbit coupling", "program": "dft", "known_error": "In our tests on 54 crystals with direct gaps over 1.2 eV, it missed the refractive index measured below the gap by 3% on average, while Abbe numbers were about a quarter too high, and absorption near the edge was often only half the measured."}, "notes": ["The onsets share the error of HSE06's gap. In our tests on 150 semiconductors to which it gave 1 to 4 eV, HSE06 missed the measured gap by 0.3 eV on average, and was up to about 1 eV too narrow in ionic ones.", "Coordinates of k are in the reciprocal axes of the conventional cell."], "structure": {"cell": {"a": 5.97, "c": 19.893}, "sites": [["Li", "18f", 0.0258, 0.3915, 0.3676], ["Ba", "6c", 0, 0, 0.163], ["Tc", "6c", 0, 0, 0.4375], ["N", "18f", 0.0045, 0.2956, 0.5959]], "relaxed_in": "r²SCAN", "starting_structure": "a guess, made by putting other elements into a structure that a learned potential had relaxed, and scaling its cell"}, "values": {"refractive_index_at_long_wavelengths": 3.03, "electronic_permittivity": 9.16, "refractive_index_at_589_nm": 3.02, "refractive_index_at_589_nm_by_polarisation": {"across c": 3.01, "along c": 3.05}, "birefringence_at_long_wavelengths": 0.146, "birefringence_at_589_nm": 0.047, "abbe_number": null, "onset_of_direct_absorption_at_1_per_μm_eV": 1.43, "onset_above_band_gap_eV": 0.11, "onset_of_direct_absorption_at_10_per_μm_eV": 1.49, "direct_absorption_at_589_nm_per_μm": 30, "efficiency_of_an_ideal_solar_cell_0.5_μm_thick_by_direct_absorption_percent": 29.7}, "ground_state": {"method": "r²SCAN", "program": "dft", "energy_above_hull_meV_per_atom": 0, "magnetic_order": "none"}, "notes_on_the_results": {"notes": ["Every transition is moved up by 0.52 eV, which makes the least direct gap 1.43 eV, as in HSE06. The band gap in HSE06 is 1.33 eV, and without phonons nothing is absorbed between the two.", "The transition across r²SCAN's least direct gap, at a point near k = (0.36, 0.27, 0.56), is weak: its Kane energy 2|p|²/m is 0.19 eV, as a mean over polarisations (0.02 across c and 0.52 along c). The first transition at that point whose mean Kane energy is 1 eV or more lies 2.83 eV higher. But absorption is strong just above that gap, so the transition across the least direct gap doesn't describe the edge.", "Up to 8 eV, the mean ε₂, smoothed by 0.1 eV, has 5 peaks, of which the lowest in energy and the most prominent are 8.6 at 2.0 eV, 7.0 at 3.7 eV, 8.8 at 4.8 eV and 7.0 at 6.3 eV.", "Light of 589 nm lies above the direct gap, so the index there is the real part of a complex one, which we haven't tested and which can change fast with the wavelength. The mean index doesn't rise from 656 nm to 486, where it is 3.59 and 2.42, so it has no Abbe number.", "Sunlight (AM1.5G) offers 35.3 mA/cm² above the band gap of 1.33 eV, of which a film 500 nm thick on a mirror, with no reflection at its front, absorbs 31.5 by direct transitions. With only the radiative loss of a perfect absorber with that gap, a film's efficiency would be 29.7%.", "The remaining notes are on the crystal's structure and ground state.", "At its size, the gap in r²SCAN is typically 20 to 40% too narrow, by our tests, and can be under half the real one."]}, "run_times": {"this_property": ["HSE06 single point with band energies (16 atoms, 81 k-points, bands at 4 k-points): 35 s on 16 vCPUs (Intel Xeon).", "r²SCAN single point with independent-particle optics (16 atoms, 196 k-points, 115 bands, k·p interpolation between the k-points): 53 s on 4 vCPUs (Intel Xeon).", "r²SCAN single point with independent-particle optics (16 atoms, 196 k-points, 1 k-point for the optics, 41 empty bands): 31 s on 4 vCPUs (Intel Xeon).", "Together these used 15 vCPU-minutes."]}}